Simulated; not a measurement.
{"formula": "BaZr(BO3)2", "space_group": "R-3c", "property": "relaxed structure and formation energy", "method": {"name": "r²SCAN", "program": "dft", "known_error": "On oxides and halides in our tests, it missed measured formation enthalpies by 0.07 eV per atom and volumes by 1% on average. Its competing phases and elements may have used any of our builds. Put on one zero, their energies agreed within 0.13 meV per atom in nine of ten, but about one magnetic run in fifty ended in another state."}, "notes": ["A learned potential took the relaxation's first steps, and DFT finished it. No distortion of lower symmetry was looked for, except any that an order of spins or orbitals brings, so the crystal may be unstable against one.", "The hull is built from a list of measured and predicted phases of these elements, in the same method. Most of those were relaxed by a learned potential and then loosely by DFT, which in a few left the potential's cell as it was.", "In our tests the cohesive energies of 22 transition metals missed by 0.4 eV per atom on average, and a compound carries its elements' errors in proportion.", "Our list of phases has no other structure of this formula, so none was compared.", "The gap in r²SCAN is typically 20 to 30% too narrow, by our tests."], "values": {"formation_energy_eV_per_atom": -3.179, "energy_above_hull_meV_per_atom": 0, "cohesive_energy_eV_per_atom": 6.89, "band_gap_eV": 4.86, "gap_is_direct": true, "least_direct_gap_eV": 4.86, "density_g_per_cm3": 4.37, "volume_Å3_per_atom": 13.15, "magnetic_order": "none", "dimensions_of_bonding": 3, "is_polar": false, "nearest_neighbours_Å": {"B–O": 1.37, "Zr–O": 2.09, "Ba–O": 2.79}, "neighbours": {"Ba": "12 O (6 at 2.79 and 6 at 3.30 Å)", "Zr": "6 O at 2.09 Å [ZrO₆ octahedron]", "B": "3 O at 1.37 Å", "O": "1 B at 1.37 Å, 1 Zr at 2.09 Å (B–O–Zr 137°) and 2 Ba at 2.79 and 3.30 Å"}, "shortest_distances_of_other_pairs_Å": {"Ba–B": 3.4}, "lowest_mixture_of_other_formulas": [{"formula": "BaB2O4", "space_group": "P2_1/c", "share_of_atoms": 0.7, "formation_energy_eV_per_atom": -2.903, "structure_is_from": "our own calculations"}, {"formula": "ZrO2", "space_group": "P2_1/c", "share_of_atoms": 0.3, "formation_energy_eV_per_atom": -3.742, "structure_is_from": "the Materials Project"}], "energy_above_that_mixture_meV_per_atom": -24}, "measured": ["Measured at an unlisted temperature: a = 5.167 Å and c = 33.913 Å (Hornebecq et al., Materials Research Bulletin, 2002; COD 1510618). The relaxed volume is 0.6% larger. In the measured cell, the relaxed fractional coordinates put every atom within 0.03 Å of its measured place.", "Measured on BaZrB2O6 (R3c): volume 13.07 Å³/atom (diffraction)."], "structure": {"cell": {"a": 5.173, "c": 34.048}, "sites": [["Ba", "6a", 0, 0, 0.25], ["Zr", "6b", 0, 0, 0], ["B", "12c", 0, 0, 0.1309], ["O", "36f", 0.0347, 0.459, 0.2968]], "relaxed_in": "r²SCAN", "before_relaxation": {"source": "a measured one from the Crystallography Open Database", "space_group": "R-3c", "cell": {"a": 5.167, "c": 33.913}, "sites": [["Ba", "6a", 0, 0, 0.25], ["Zr", "6b", 0, 0, 0], ["B", "12c", 0, 0, 0.1309], ["O", "36f", 0.0336, 0.4627, 0.2967]]}}, "notes_on_the_results": {"notes": ["Through its 12 O, Ba shares edges with 6 Ba, 6 Zr and 6 B. Through its 6 O, Zr shares edges with 6 Ba, and corners with 6 B. Through its 3 O, B shares edges with 3 Ba, and corners with 3 Zr.", "The formation energy is relative to bcc Ba, ω-Zr (lower in r²SCAN than its usual form), α-rhombohedral B and O₂ molecules.", "The BaB₂O₄ in the mixture lies 8 meV per atom below a measured form, which is in space group R3c (COD 2015570).", "The relaxed crystal is itself among the listed phases, one from the Materials Project, and the Materials Project or the COD lists a sample in its space group.", "No moments survive from a start with parallel spins.", "The band gap is direct, at Γ."]}, "run_times": {"relaxation_and_ground_state": ["r²SCAN single point, 2 runs (20 atoms): 9 s (49 k-points, spin-polarised) and 10 s (196 k-points) on 4 vCPUs.", "r²SCAN relaxation (20 atoms, 49 k-points, 5 steps): 20 s on 4 vCPUs (Intel Xeon Platinum 8259CL).", "r²SCAN single point with band energies, 2 runs (20 atoms, 49 k-points): 5 s (bands at 3 k-points) and 10 s (bands at 35 k-points) on 4 vCPUs.", "Together these used 3.6 vCPU-minutes."]}}